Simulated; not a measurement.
{"formula": "Ti4ZnC2Sb", "space_group": "P-6m2", "property": "electric field gradients and quadrupole couplings", "method": {"name": "r²SCAN", "program": "dft", "known_error": "In our tests on 74 crystals, 83 quadrupole couplings of various elements lay typically 10% from the measured ones, and within 25% four times in five, though small ones can be far off."}, "notes": ["The gradients are for atoms at rest. Vzz is the tensor's principal value of largest size. A coupling is the size of eQVzz/h, for the isotope's tabulated quadrupole moment Q (Stone, IAEA, INDC(NDS)-0833, 2021). A site's number counts its element's sites in the structure's order.", "Spin–orbit coupling is left out, which can move the gradients at and beside Sb. In our tests it moved some heavy elements' by next to nothing, and Bi's in Bi₂Se₃ by over half."], "caution": "Some of these results are doubtful; see the notes after them.", "structure": {"cell": {"a": 3.139, "c": 13.407}, "sites": [["Ti", "2g", 0, 0, 0.3318], ["Ti", "2h", "1/3", "2/3", 0.1646], ["Zn", "1a", 0, 0, 0], ["C", "2i", "2/3", "1/3", 0.2478], ["Sb", "1d", "1/3", "2/3", 0.5]], "relaxed_in": "r²SCAN", "starting_structure": "a calculated one from the Open Quantum Materials Database"}, "values": {"sites": {"Ti1": {"Vzz_1e21_V_per_m2": 2.21, "asymmetry": 0.0, "isotope": "49Ti", "quadrupole_coupling_size_MHz": 13.2, "highest_NQR_line_MHz": 2.83}, "Ti2": {"Vzz_1e21_V_per_m2": 2.54, "asymmetry": 0.0, "isotope": "49Ti", "quadrupole_coupling_size_MHz": 15.2, "highest_NQR_line_MHz": 3.25}, "Zn": {"Vzz_1e21_V_per_m2": -9.88, "asymmetry": 0.0, "isotope": "67Zn", "quadrupole_coupling_size_MHz": 29.1, "highest_NQR_line_MHz": 8.74}, "C": {"Vzz_1e21_V_per_m2": 0.13, "asymmetry": 0.0}, "Sb": {"Vzz_1e21_V_per_m2": -28.5, "asymmetry": 0.0, "Vzz_axis": "along c", "isotope": "121Sb", "quadrupole_coupling_size_MHz": 375, "highest_NQR_line_MHz": 112}}}, "ground_state": {"method": "r²SCAN", "program": "dft", "energy_above_hull_meV_per_atom": 74, "magnetic_order": "none"}, "notes_on_the_results": {"notes": ["By Löwdin's projections, Sb's p orbital along the axis of Vzz holds 1.40 electrons, and the two across it 1.08 each on average. These counts move charge from anions to cations, so they compare only between sites with like neighbours, and to about 0.03 electron. In our tests such counts followed large changes of a gradient, but not always those of about 10%.", "At Ti1, Ti2, Zn and C, a coarser mesh of k-points may change the gradient by up to a quarter, or by 0.04 × 10²¹ V/m² where it is small."]}, "run_times": {"this_property": ["r²SCAN single point with electric field gradients (8 atoms, 4,056 k-points): 21 s on 16 vCPUs (AMD EPYC).", "r²SCAN single point with electric field gradients (8 atoms, 2,000 k-points): 32 s on 4 vCPUs (AMD EPYC).", "r²SCAN single point (8 atoms, 1,024 k-points): 27 s on 4 vCPUs (AMD EPYC).", "Together these used 9.5 vCPU-minutes."]}}